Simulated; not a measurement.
{"formula": "C14H12F3NO4", "space_group": "P-1", "property": "Bader charges", "method": {"name": "r²SCAN+rVV10, with Bader's analysis of the density", "program": "our DFT code", "known_error": "In our tests on over 100 crystals, our DFT code's and VASP's mean charges of an element differed by 0.01 e in the median, and by about 0.3 e at most, in perchlorates, where our DFT code's match a calculation with all the electrons."}, "notes": ["Sites are numbered by element in the order of the structure's list, and are given only where an element's atoms differ by 0.05 e or more.", "A Bader charge is not an oxidation state: in a salt it's usually smaller, and in an alloy it also counts how the atoms share the space.", "Our own script averages the atoms' charges, and gives any maximum of the density on a bond between two like atoms of a non-metal or metalloid to those atoms.", "The remaining notes are on the crystal's structure and ground state.", "In a crystal of molecules, the gap in r²SCAN+rVV10 was typically 35 to 45% narrower than by G₀W₀ in our tests."], "values": {"mean_charges_e": {"C": 0.51, "H": 0.06, "O": -1.16, "N": -1.21, "F": -0.67}, "charges_of_unlike_sites_e": {"C1": 1.14, "C2": 0.55, "C3": 1.9, "C4": -0.02, "C5": 0.03, "C6": 0.47, "C7": -0.03, "C8": 0.0, "C9": 1.71, "C10": -0.01, "C11": 0.43, "C12": -0.04, "C13": 0.55, "C14": 0.42, "H1": 0.08, "H2": 0.02, "H3": 0.07, "H4": 0.09, "H5": 0.06, "H6": 0.03, "H7": 0.07, "H8": 0.06, "H9": 0.06, "H10": 0.06, "H11": 0.11, "H12": 0.05, "O1": -1.14, "O2": -1.21, "O3": -1.14, "O4": -1.16}, "mean_basin_volumes_Å3": {"C": 8.6, "H": 6.4, "O": 14.5, "N": 15.9, "F": 15.2}}, "structure": {"cell": {"a": 7.677, "b": 8.838, "c": 9.947, "alpha": 91.05, "beta": 97.69, "gamma": 100.45}, "sites": [["C", "2i", 0.0374, 0.2876, 0.4848], ["C", "2i", 0.0964, 0.8326, 0.6966], ["C", "2i", 0.1278, 0.8765, 0.8451], ["C", "2i", 0.1506, 0.364, 0.7261], ["C", "2i", 0.1536, 0.3884, 0.5873], ["C", "2i", 0.1711, 0.9057, 0.592], ["C", "2i", 0.276, 0.5109, 0.5478], ["C", "2i", 0.2694, 0.4582, 0.822], ["C", "2i", 0.3102, 0.0367, 0.573], ["C", "2i", 0.3395, 0.7433, 0.1845], ["C", "2i", 0.3636, 0.2129, 0.1553], ["C", "2i", 0.3961, 0.6064, 0.6431], ["C", "2i", 0.3942, 0.5789, 0.7813], ["C", "2i", 0.4536, 0.7743, 0.3205], ["H", "2i", 0.0567, 0.2693, 0.758], ["H", "2i", 0.237, 0.6405, 0.1887], ["H", "2i", 0.2771, 0.5282, 0.4403], ["H", "2i", 0.2713, 0.4399, 0.9295], ["H", "2i", 0.2872, 0.1628, 0.0599], ["H", "2i", 0.2723, 0.8396, 0.158], ["H", "2i", 0.2761, 0.2546, 0.2195], ["H", "2i", 0.378, 0.8046, 0.3989], ["H", "2i", 0.4301, 0.1275, 0.2081], ["H", "2i", 0.418, 0.7231, 0.1046], ["H", "2i", 0.4913, 0.6997, 0.6104], ["H", "2i", 0.5164, 0.6773, 0.3528], ["O", "2i", 0.0836, 0.8279, 0.4752], ["O", "2i", 0.3342, 0.0834, 0.4614], ["O", "2i", 0.4039, 0.0954, 0.6904], ["O", "2i", 0.4922, 0.3384, 0.1183], ["N", "2i", 0.0343, 0.2884, 0.3526], ["F", "2i", 0.0511, 0.7626, 0.9168], ["F", "2i", 0.055, 0.0015, 0.8687], ["F", "2i", 0.301, 0.912, 0.8964]], "relaxed_in": "r²SCAN+rVV10", "starting_structure": "a measured one from the Crystallography Open Database"}, "ground_state": {"method": "r²SCAN+rVV10", "program": "our DFT code", "energy_above_hull_meV_per_atom": 291, "magnetic_order": "none"}, "notes_on_the_results": {"notes": ["The basins leave out 4% of the cell, where the density is under 0.001 electrons per bohr³.", "The remaining notes are on the crystal's structure and ground state.", "Its volume ends 6% smaller than in the measured structure from which it began. The calculation leaves out thermal and zero-point expansion."]}, "run_times": {"this_property": ["Our DFT code, r²SCAN+rVV10 single point with Bader charges (68 atoms, 72 k-points): 61 s on 16 vCPUs (Intel Xeon)."]}}